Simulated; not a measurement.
{"formula": "BiGaO3", "space_group": "Cm", "property": "large polarons", "method": {"name": "r²SCAN, by Fröhlich's model and Feynman's solution of it, from the band masses, the Born charges and the vibrations at Γ", "program": "dft", "known_error": "In our tests on six simple semiconductors and halides, the electrons' coupling lay within 20% of the value that follows from measurements in five (listed by Devreese, arXiv:cond-mat/0004497) and was half of it in CuCl (whose measured phonon we took from memory), and holes, edges of d or f bands and compounds of Pb, Bi or Po weren't tested."}, "notes": ["Spin–orbit coupling is left out. Where an edge is made of the levels of Bi, other than s levels, it can change that carrier's mass severalfold, and the other values change with the mass.", "Masses are in electron masses, at the polar phonons' energy from each band edge, and α is the Fröhlich coupling. The model leaves out short-range forces, which can trap a carrier whatever its α.", "Here k is in the reciprocal vectors of the cell that is given.", "The remaining notes are on the crystal's structure and ground state.", "With spin–orbit coupling a gap in r²SCAN is usually too narrow, so it needn't be nearer the real one than the gap without."], "caution": "Some of these results are doubtful; see the notes after them.", "values": {"electron_frohlich_coupling": 1.68, "electron_polaron_binding_meV": 93, "electron_polaron_mass_m_e": 0.53, "hole_frohlich_coupling": 2.89, "hole_polaron_binding_meV": 162, "hole_polaron_mass_m_e": 2.2, "mean_longitudinal_polar_phonon_meV": 54}, "structure": {"cell": {"a": 5.256, "b": 5.232, "c": 4.744, "beta": 92.81}, "sites": [["Bi", "2a", 0, 0, 0], ["Ga", "2a", 0.4519, 0, 0.5629], ["O", "2a", 0.4249, 0, 0.178], ["O", "4b", 0.1993, 0.247, 0.6998]], "relaxed_in": "r²SCAN", "starting_structure": "a calculated one from the Open Quantum Materials Database"}, "ground_state": {"method": "r²SCAN", "program": "dft", "energy_above_hull_meV_per_atom": 28, "magnetic_order": "none"}, "notes_on_the_results": {"notes": ["ε∞ is 5.07 and ε₀ is 35.8, and 1/ε∞ − 1/ε₀, as a mean over directions, is 0.164. The longitudinal polar modes that screen most lie between 18 and 83 meV. One mean stands for them only roughly.", "Electrons, at the zone-boundary point k = (0, 0, 0.5): the conductivity mass is 0.39, and α uses ⟨√m⟩² = 0.39. Summed over the polar modes, α is 1.68, and with a mean phonon of 54 meV the length √(ħ/2mω) is 13.4 Å. The polaron is bound by 92.6 meV, and its mass is 0.53.", "Holes, at the zone-boundary point k = (0.5, 0.5, 0): the conductivity mass is 1.0, and α uses ⟨√m⟩² = 1.2. Summed over the polar modes, α is 2.89, and with a mean phonon of 54 meV the length √(ħ/2mω) is 7.7 Å. The polaron is bound by 162 meV, and its mass is 2.2. With the band's anisotropy, the coupling is taken to add to the polaron's mass as α = 3.49 would in a round band. By direction and band, the masses run from about 0.62 to 4.6 or more, so one mass stands for them only roughly.", "The stiffness against its softest strain is too small, or too uncertain, to tell whether the structure is mechanically stable.", "The remaining notes are on the crystal's structure and ground state.", "The crystal's relaxation moved far from the starting structure.", "Another structure of this formula, a measured one (COD 4002370) in space group Pcca, lies 13 meV per atom below the crystal.", "Without spin–orbit coupling, a wide gap in r²SCAN of an oxide of Bi is typically within about 10% of the measured edge of absorption."]}, "run_times": {"this_property": ["r²SCAN DFPT Γ-point phonons, permittivity and Born charges with their ground state (5 atoms, 144 k-points, further k-points of its own for the field's response): 10 s on 16 vCPUs (AMD EPYC).", "r²SCAN single point with band energies, 2 runs (5 atoms, 144 k-points): 13 s (bands at 189 k-points) and 16 s (bands at 105 k-points) on 4 vCPUs (Intel Xeon).", "Together these used 4.6 vCPU-minutes."]}}